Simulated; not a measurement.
{"formula": "Rb2Pu2Br7", "space_group": "Cmmm", "property": "plasma frequency and Fermi velocity", "method": {"name": "r²SCAN+U (U = 1 eV on Pu)", "program": "The DFT code and BoltzTraP2 26.3.1", "known_error": "In our tests on 28 metals, its plasma frequencies missed the measured ones by 13% in the median and were mostly too high, most of all in the magnets Fe and FeSn, at 1.7 and 2.6 times the measured."}, "notes": ["BoltzTraP2 interpolated the bands from 244 irreducible k-points. The sums over the Fermi surface are at 300 K, without spin–orbit coupling. The plasma frequency is Drude's, unscreened. All electrons are taken to have one mean free path λ, which isn't calculated. Correlations that make electrons heavier are left out.", "In reality an actinide's 5f bands are much changed by spin–orbit coupling and by correlation, which are left out, so these figures are only a rough guide wherever those bands reach the Fermi level.", "These figures depend on the U, and this method can leave a real Mott insulator metallic.", "These are the figures of the magnetic order that is given, and can change much with that order.", "The remaining notes are on the crystal's structure and ground state.", "In our tests, r²SCAN+U put plutonium's dihalides, Pu₂Cl₅ and Pu₂Br₅ 40 to 110 meV per atom below mixtures of the metal and the trihalide. That is doubtful, since a study of the phase diagram of Pu and PuCl₃ found no lower chloride (Los Alamos report LADC-5728).", "The ground state's moments on plutonium are the spins alone, without the orbital moments that spin–orbit coupling brings. The real moments on plutonium, and their order, may be quite different, and in many such metals they vanish.", "r²SCAN+U can choose the wrong magnetic order, or give one to a crystal that really has none."], "caution": "Some of these results are doubtful; see the notes after them.", "structure": {"cell": {"a": 9.524, "b": 11.162, "c": 7.837}, "sites": [["Rb", "4g", 0.2688, 0, 0], ["Pu", "4j", 0, 0.2201, 0.5], ["Br", "2c", 0.5, 0, 0.5], ["Br", "4k", 0, 0, 0.2744], ["Br", "8m", 0.25, 0.25, 0.2614]], "relaxed_in": "r²SCAN+U (U = 1 eV on Pu)", "starting_structure": "a calculated one from the Alexandria database"}, "values": {"plasma_frequency_eV": 0.28, "rms_fermi_velocity_1e5_m_per_s": 0.35, "resistivity_times_mean_free_path_1e-16_ohm_m2": 234, "lowest_plasma_frequency_eV": 0.04, "highest_plasma_frequency_eV": 0.45, "resistivity_times_mean_free_path_along_best_axis_1e-16_ohm_m2": 107, "resistivity_times_mean_free_path_along_worst_axis_1e-16_ohm_m2": null, "spin_polarisation_of_current_percent": 100}, "ground_state": {"method": "r²SCAN+U", "program": "dft", "energy_above_hull_meV_per_atom": 20, "magnetic_order": "ferromagnetic", "kind_of_order_is_decided_in_this_method": false}, "notes_on_the_results": {"notes": ["The plasma frequency is 0.45 eV along a, 0.21 along b and 0.04 along c, with a root mean square of 0.28.", "The resistivity times λ is 107 × 10⁻¹⁶ Ω m² along a, 303 along b and 6600 along c, with a harmonic mean of 234. A product of over 999 isn't given as a value, since it is only rough, and the k-mesh's noise can make it far too low.", "The mean plasma frequency is 0.28 eV for the majority spin and 0.00 eV for the minority spin, which add in squares. In these sums the two spins have 0.96 and 0.00 states per eV and atom. With one relaxation time, the current's spin polarisation is 100%, in favour of the majority spin.", "A plasma frequency under 0.2 eV may be mostly the k-mesh's noise.", "The remaining notes are on the crystal's structure and ground state.", "The lowest calculated mixture of competing phases rests on the fitted energy of Pu, with which that metal's compounds can be off by 1 eV for each of its atoms. Alloys and other metal-rich compounds of Pu are left out in r²SCAN+U, and one of them might lower the mixture.", "The magnetic order is undecided, since the lowest states are too close to rank with confidence.", "The crystal comes out as a metal with its U, which suits insulators: a U favours moments, and an order of charges or orbitals that would open a gap can be missed."]}, "run_times": {"this_property": ["r²SCAN+U single point with band energies, 5 runs (11 atoms, 256 k-points, spin-polarised): from 73 s (bands at 42 k-points) to 2.9 min (bands at 320 k-points) on 16 vCPUs (Intel Xeon), summing to 10 min.", "BoltzTraP2, band interpolation and Boltzmann transport, 3 runs (11 atoms, 2 bands): from 2 s (42 irreducible k-points) to 2 s (244 irreducible k-points) on 4 vCPUs (AMD EPYC), summing to 6 s.", "Together these used 2.7 vCPU-hours."]}}